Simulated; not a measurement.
{"formula": "Hf2Zr3Fe2", "space_group": "C2/m", "property": "magnetocrystalline anisotropy and orbital moments", "method": {"name": "r²SCAN with spin–orbit coupling, in the projected form, by second variation, summed by tetrahedra", "program": "dft", "known_error": "On 20 ferromagnetic metals in our tests, given their measured structures and orders, it had the measured easy direction for 16 and the anisotropy constant within a factor of two for 10, but another order can reverse its sign. r²SCAN has no unique form for spins that can tilt. On 60 random magnets with small cells, in the DFT code but with smearing, older PAW data and coarser k-meshes, the spin–orbit part in its multicollinear form, which we trust less, differed from the projected form's by a median of 21%, and had the other sign for 6. In the projected form, second variation came within 10% of self-consistent runs for 56 of the 58 of those that had both."}, "notes": ["With so heavy an element, second variation can be a third off a self-consistent result.", "The anisotropy is for 0 K, and includes the dipolar energy. We haven't tested the orbital moments against measurements.", "An element's sites are numbered as they come in the structure.", "The remaining notes are on the crystal's structure and ground state.", "r²SCAN puts the magnetic metals Cr, Fe and Co too low in energy beside many of their compounds, so one that has been made can seem unstable, most of all where that element is among its competing phases.", "r²SCAN can give a metal moments that are too large, or that the real one lacks, and can choose the wrong order."], "structure": {"cell": {"a": 10.977, "b": 3.282, "c": 8.351, "beta": 115.7}, "sites": [["Hf", "4i", 0.3354, 0, 0.1759], ["Zr", "2a", 0, 0, 0], ["Zr", "4i", 0.1124, 0, 0.4333], ["Fe", "4i", 0.3213, 0, 0.7589]], "relaxed_in": "r²SCAN", "starting_structure": "a calculated one from the Alexandria database"}, "values": {"anisotropy_constant_MJ_per_m3": 0.74, "anisotropy_energy_meV_per_magnetic_atom": 0.31, "easy_axis": "[1 0 0.12]", "hard_axis": "[0.27 0 1]", "direction_is_clear_of_the_k_point_error": true, "orbital_moments_μB": {"spins along [1 0 0.12]": {"Hf": -0.013, "Zr2": 0.003, "Fe": 0.024}, "spins along b": {"Hf": -0.006, "Zr2": 0.001, "Fe": 0.024}}}, "ground_state": {"method": "r²SCAN", "program": "dft", "energy_above_hull_meV_per_atom": 126, "magnetic_order": "antiferromagnetic"}, "notes_on_the_results": {"notes": ["In the calculated order, spins are parallel out to 3.28 Å, and opposed in all of the Fe–Fe pairs at 4.24 Å and in all at 5.18 Å. The real crystal's pattern can be another.", "Spin–orbit coupling is added to the collinear state by second variation. In r²SCAN the spin moments within atomic spheres are Hf ±0.07, Zr2 ±0.06, Fe ±1.33 μB.", "The easiest direction is [1 0 0.12]. Spins along b cost 0.314 meV per magnetic atom more, and along [0.27 0 1], the hardest, 0.522. The barrier between the first two is K = 0.74 MJ/m³, to within about 0.06 from the k-points and how they are summed.", "In meV per magnetic atom, the energy along b less that along [1 0 0.12] is made of +0.314 from spin–orbit coupling in second variation with smearing, +0.004 from removing the smearing and −0.005 from the dipolar fields between the atoms (without a sample's shape). Half the change in each element's spin–orbit energy is Hf +0.303, Zr −0.001, Fe −0.010. That splits what two elements cause together equally between them, and would add up to the first part if second order were exact.", "Orbital moments are means over a site's atoms, projected on orthogonalised (Löwdin) atomic orbitals, in second variation, and positive where parallel to the atom's spin.", "The dipolar part is summed over the spin density of the run without spin–orbit coupling. It leaves out each atom's field on itself, taking an atom to be all the points that lie nearest to it. With touching spheres as the atoms, it would be −0.004 meV per magnetic atom, in place of −0.005.", "In its projected form, r²SCAN sees the spin density only along the direction that is being tested, so a tilt of the spins away from that direction has no exchange field.", "The finest k-mesh has 7,776 points. The directions' energies are summed on it by tetrahedra, which have no smearing but converge more slowly with the k-mesh. The density, the spin and orbital moments and the elements' shares have a Gaussian smearing of 0.1 eV. The PAW data and the cutoff, of 561 eV, are the defaults of the DFT code."]}, "run_times": {"this_property": ["r²SCAN single point (7 atoms, 288 k-points, spin-polarised): 37 s on 8 vCPUs (Intel Xeon).", "NumPy and SciPy, dipolar sum over the spin density: 3 s on 8 vCPUs (Intel Xeon).", "r²SCAN single point with force-theorem magnetic anisotropy, continued from the converged state, 2 runs (7 atoms, 288 k-points, spin-polarised): 5.4 min (2,304-point k-mesh for the non-self-consistent bands) and 14 min (7,776-point k-mesh for the non-self-consistent bands) on 8 vCPUs (Intel Xeon).", "Together these used 2.7 vCPU-hours."]}}